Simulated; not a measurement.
{"fragment": "Al(acac)I2", "formula": "AlC5H7O2I2", "abbreviations": {"acac": "acetylacetonate, C5H7O2"}, "face": "NiAl(100)", "about": "Part of a network of reactions for the thermal atomic layer deposition of NiAl on itself. The slab was cut from the crystal at rev-vdW-DF2's lattice (a = 2.881 Å), and is 8.6 Å thick, with its lowest 57% of atoms held and Al outermost. In rev-vdW-DF2 its surface energy is 26% above that of the lowest face that was tried, (110), at chemical potentials midway between those of the film's equilibria with its two neighbouring solids. In rev-vdW-DF2's tests of this slab with Cl, CO and an adatom, a finer k-mesh than the energies' moved an energy of adsorption by up to 0.02 eV (1.4%), a wider cell (where the site was the same) by 0.007 eV (0.4%), and more held layers by 0.03 eV (1.9%), where the percentages are of those energies' mean size.", "method": "Plane-wave PAW DFT. rev-vdW-DF2 made the structures and vibrations, from starts that learned potentials proposed, and r²SCAN+rVV10, optB88-vdW and RPBE are single points on those structures. optB88-vdW is close kin to rev-vdW-DF2, so their agreement shows little, and RPBE has no dispersion, so it binds large fragments too weakly. A star marks what is adsorbed. Each fragment is alone in its cell on a clean face, where a film that grows is crowded and rough. Energies are electronic, with no zero-point energy unless they say so. The slab is Al72Ni54, with its lowest 72 atoms held, in a cell of 1.49 nm² by 27.5 Å, with a dipole correction. Its k-mesh is 2×2 shifted for structures and 3×3 shifted for energies, which are extrapolated from a Gaussian smearing of 0.2 eV. Each energy had a search for lower electronic states. rev-vdW-DF2's also tested for a magnet, and the other methods have spin only where it found one. Free molecules and solids were relaxed in rev-vdW-DF2 too, in cells and meshes of their own, and each method has one cutoff for them and the slab. Atoms count as bonded within 1.22 times the sum of their covalent radii plus 0.1 Å, and hollows of different stacking aren't told apart. Wavenumbers are with the slab held still, so by the reduced mass the stretch of a bond to one of its atoms is too low, by up to about half where that atom is much the lighter.", "search": "The learned potential PET-MAD relaxed 112 starts, which were made by docking it at random sites. It then tried 96 changes to the lowest. Another learned potential relaxed 144 more starts. DFT relaxed 5 of the proposed structures. Its state came from none of those searches' starts, but from a second search or a saddle's descent.", "known_errors": ["Against 9 binding energies of H, O and small molecules on Ru, Rh and Ir, derived from measurements, the mean absolute error was 0.33 eV (29% of the mean size) in rev-vdW-DF2, 0.49 (43%) in r²SCAN+rVV10, 0.33 (29%) in optB88-vdW and 0.29 (25%) in RPBE. In rev-vdW-DF2, all of them were too strong. RPBE's error is mostly that of NH₃ and two alkanes, which it binds too weakly or not at all. In rev-vdW-DF2, 7 differences between them of over 0.2 eV (0.61 on average) were 25% off, and 100% had the right sign. So rev-vdW-DF2 missed our pass mark (0.2 eV and 25%, with differences under 50% off and 85% right in sign). Trends between faces are barely tested. No measured case had a halogen, a precursor or a large ligand, or was on Mo or a compound.", "In all 26 whole reactions that were checked against tabulated enthalpies (of metal halides, carbonyls and RuO₄), all four methods put the way from the gaseous precursor to the film too far uphill, by a mean 1.6 to 1.9 eV a molecule (47% to 57% of the mean size). Their spread doesn't show this error, and how it's shared among the steps is unknown.", "A random 75 early fragments were searched again, about three times as hard and from another seed. In rev-vdW-DF2 that found a state over 0.1 eV lower (3% of a mean formation energy) in 6 of them, by at most 0.8 eV. The larger ones among them had had about 50 to 65 starts on PET-MAD, where later ones have 112."], "first_starts_that_became_something_else_on_PET-MAD": {"Al(acac)I* + I*": 61, "Al(acac)* + 2 I*": 14, "AlO(CH3CCHC(CH3)O)* + 2 I*": 1, "AlO2I2* + CH3CCHCCH3*": 1, "others": 1}, "adsorption_energy_eV": {"reaction": "Al(acac)I2(g) → Al(acac)I2*", "rev-vdW-DF2": -3.75, "r²SCAN+rVV10": -4.04, "optB88-vdW": -3.88, "RPBE": -1.71, "range": "2.33 eV, 70% of their mean size (0.29 eV without RPBE)", "signs": "agree"}, "formation_energy_eV": {"reaction": "Al(solid) + 5 CH4(g) + 2 H2O(g) + 2 HI(g) → Al(acac)I2* + 9.5 H2(g)", "rev-vdW-DF2": -2.33, "r²SCAN+rVV10": -2.17, "optB88-vdW": -2.87, "RPBE": 0.81, "range": "3.68 eV, 180% of their mean size (0.70 eV without RPBE)", "signs": "differ, but only by RPBE's"}, "desorption": {"about": "Whole, by detailed balance with an ideal gas, assuming that every collision sticks with no barrier, on 15 sites a nm². It may react sooner. The adsorbate's atoms vibrate harmonically on a rigid slab, with imaginary modes and those under 50 cm⁻¹ raised to that, which understates the entropy of what is loosely bound.", "°C": [200, 300, 400], "rev-vdW-DF2_zero_point_change_on_adsorbing_eV": -0.05, "free_energy_of_adsorption_at_10_Pa_eV": {"rev-vdW-DF2": [-2.24, -1.93, -1.62], "r²SCAN+rVV10": [-2.54, -2.22, -1.91], "optB88-vdW": [-2.38, -2.06, -1.75], "RPBE": [-0.21, 0.11, 0.42]}, "log10_rate_constant_per_s": {"rev-vdW-DF2": [-20.3, -13.4, -8.6], "r²SCAN+rVV10": [-23.4, -15.9, -10.7], "optB88-vdW": [-21.7, -14.6, -9.6], "RPBE": [1.4, 4.5, 6.7], "range": [24.8, 20.4, 17.4], "range_without_RPBE": [3.1, 2.5, 2.1]}}, "in_rev-vdW-DF2": {"bonded": "Al to 2 Al; C to 1 Al (×2); O to 1 Al (×2); I to 2 Al", "bonds_to_the_slab_Å": {"Al1–Al(s)": [2.65, 2.86], "C6–Al(s)": [2.1], "O7–Al(s)": [1.85], "C8–Al(s)": [2.55], "O15–Al(s)": [1.81], "I16–Al(s)": [2.89, 2.96]}, "own_bonds_Å": {"C2–C6": 1.52, "Al1–O7": 1.85, "C6–O7": 1.51, "C6–C8": 1.5, "C8–C10": 1.39, "C10–C11": 1.5, "C10–O15": 1.33, "Al1–I16": 2.94, "Al1–I17": 2.53}, "bader_charge_e": -2.78, "bader_charges_e": {"Al1": 1.13, "C2": 0.03, "C6": -0.14, "O7": -1.45, "C8": -0.26, "C10": 0.6, "C11": 0.01, "O15": -1.36, "I16": -0.71, "I17": -0.72}, "work_function_eV": {"clean": 4.24, "with_it": 4.23}, "largest_move_of_a_slab_atom_Å": 0.19, "wavenumbers_cm-1": "25 28 30 60 71 81 85 88 125 144 150 180 198 230 241 273 287 343 369 379 430 472 496 549 589 684 721 825 875 939 983 1003 1009 1060 1122 1187 1334 1344 1351 1405 1414 1418 1434 1505 2907 2909 2966 2970 2993 3029 3043", "poses_and_their_eV_above_it_on_the_structures_mesh": [["Al to 2 Al; C to 1 Al (×2); O to 1 Al (×2); I to 2 Al", 0.0], ["Al to 4 Al and 1 Ni; O to 1 Al (×2); C to 1 Al; I to 1 Al (×2)", 0.23], ["C to 1 Al (×2); O to 1 Al (×2); I to 1 Al", 0.31]], "structure_Å": "Al1 0.00 0.00 2.34; C2 -3.00 2.04 3.00; H3 -2.45 1.81 3.93; H4 -3.60 1.17 2.71; H5 -3.70 2.87 3.21; C6 -2.05 2.43 1.88; O7 -1.15 1.25 1.62; C8 -1.26 3.66 2.24; H9 -1.85 4.38 2.81; C10 0.12 3.83 2.34; C11 0.71 4.90 3.20; H12 -0.04 5.62 3.56; H13 1.52 5.43 2.67; H14 1.17 4.40 4.07; O15 1.00 3.03 1.76; I16 -2.11 -2.05 2.50; I17 0.62 0.52 4.74; Al(s) -1.00 0.90 -0.19; Al(s) 1.02 -1.03 0.13; Al(s) -2.99 2.84 0.04; Al(s) -0.99 4.91 0.04; Al(s) 1.09 2.88 -0.04; Al(s) -1.03 -3.17 -0.02; Al(s) -3.05 -1.16 -0.08"}, "run_times": ["a search for a fragment's poses with the learned potential PET-MAD (143 atoms): 949 s on 16 vCPUs (Intel Xeon).", "relaxations with a learned potential, and not DFT (143 atoms): 37 s on one shared H100.", "rev-vdW-DF2 relaxation of a slab, 6 runs (126 to 143 atoms): 69 to 615 s each on 16 vCPUs (AMD EPYC, Intel Xeon).", "rev-vdW-DF2 single point on a slab, with a search for lower electronic states, 3 runs (126 to 143 atoms): 41 to 2,142 s each on 16 vCPUs (AMD EPYC, Intel Xeon).", "r²SCAN+rVV10 single point on a slab, with a search for lower electronic states, 2 runs (126 to 143 atoms): 259 to 311 s each on 16 vCPUs (AMD EPYC, Intel Xeon).", "optB88-vdW single point on a slab, with a search for lower electronic states, 2 runs (126 to 143 atoms): 93 to 259 s each on 16 vCPUs (AMD EPYC, Intel Xeon).", "RPBE single point on a slab, with a search for lower electronic states, 2 runs (126 to 143 atoms): 155 to 196 s each on 16 vCPUs (Intel Xeon).", "rev-vdW-DF2 force constants of an adsorbate by finite differences in the DFT code, 3 runs (143 atoms): 737 to 2,041 s each on 16 vCPUs (AMD EPYC, Intel Xeon)."]}